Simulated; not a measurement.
{"formula": "TiNb2Sn", "space_group": "P4/mmm", "property": "optical response and colour of a metal", "method": {"name": "r²SCAN", "program": "dft", "known_error": "In our tests on 21 metals, its reflectance near 633 nm missed the measured one by 4 percentage points in the median, but by 19 to 28 in copper, TiN and AuAl₂, and in an earlier test by 38 in VN."}, "notes": ["The spectrum is that of independent particles, without local fields or spin–orbit coupling. The free electrons' damping isn't calculated, but taken as 0.1 eV. The transitions between bands are smeared by 0.1 eV, and their lifetimes, which would smooth peaks and dips, are left out.", "A reflectance is a flat surface's at normal incidence, and the colour is that of its mirror reflection in daylight. They and ε are means over polarisations. The film is free-standing and has that mean ε, and the sunlight is AM1.5G. The sphere is far smaller than the wavelength, and a value for a range is a mean over photon energy.", "The lowest plasmon is taken as the first energy at which ε₁ rises through zero with an ε₂ under 2, or under 5 if that zero is sharp. The strongest peak of energy loss can lie far higher. Over 8 eV ε₁ often grazes zero, so the plasmon can be many eV wide, and another zero could have counted. Its energy hasn't been tested against measurement."], "values": {"unscreened_plasma_energy_of_free_electrons_eV": 4.15, "least_unscreened_plasma_energy_over_polarisations_eV": 3.89, "polarisation_of_plasmon_and_onset": "none, as they are those of the mean ε", "lowest_plasmon_eV": 18.36, "interband_onset_eV": null, "reflectance_percent": {"450 nm": 57, "550 nm": 58, "633 nm": 58, "650 nm": 58}, "permittivity_at_633_nm": {"ε1": 1.9, "ε2": 26}, "interband_ε2": {"0.5 eV": 58, "0.75 eV": 50, "1 eV": 39, "1.25 eV": 37, "1.5 eV": 32, "2 eV": 26, "3 eV": 17, "5 eV": 10}, "colour_CIELAB": {"L*": 81, "a*": -1, "b*": 1, "C*": 2}, "sunlight_absorbed_by_an_opaque_piece_percent": 39, "daylight_through_a_10_nm_film_percent": 16, "width_of_hyperbolic_range_eV": 0.0, "absorption_of_a_small_sphere_in_water_um2_per_um3": {"400 to 700 nm": 12, "700 to 1350 nm": 4.0}, "mean_interband_ε2_from_800_to_2500_nm": 42}, "structure": {"cell": {"a": 4.009, "c": 4.559}, "sites": [["Ti", "1a", 0, 0, 0], ["Nb", "2e", 0, 0.5, 0.5], ["Sn", "1c", 0.5, 0.5, 0]], "relaxed_in": "r²SCAN", "starting_structure": "a calculated one from the Alexandria database"}, "ground_state": {"method": "r²SCAN", "program": "dft", "energy_above_hull_meV_per_atom": 48, "magnetic_order": "none"}, "notes_on_the_results": {"notes": ["The free electrons' plasma energy is 4.15 eV (4.3 across c and 3.9 along c). The mean ε₁ first rises through zero at 0.97 eV, but with an ε₂ of 41 that is too damped to count as a plasmon. The lowest zero that is sharp, or has little loss, is the plasmon at 18.36 eV.", "The mean ε₂ of the transitions between bands is already over 1 at 0.3 eV, the lowest energy that is looked at, so no onset is given. A clear window, in which it stays under 1 just above the plasmon, is looked for only where the plasmon lies under 5 eV.", "At 633 nm, by axis, ε is −1.5 + 24i across c and 8.6 + 31i along c.", "The absorption of a small sphere of it in water has no strong, clear peak between 0.5 and 5 eV, but rises to 47 μm² per μm³ by 5 eV. The sphere's plasmon needs ε₁ near −3.5 and a small ε₂.", "From 0.72 eV to 2.10 eV, ε₁ is negative for one polarisation and positive for another, and that is the widest of several such stretches. But to count as hyperbolic it has to be larger in size than ε₂ in both, and no such range is 0.05 eV wide. Within that stretch it comes nearest at 0.86 eV, where ε is −11 + 53i across c and 6.2 + 30i along c.", "The remaining notes are on the crystal's structure and ground state.", "Another structure of this formula, one from OQMD in space group Ama2, lies 10 meV per atom below the crystal."]}, "run_times": {"this_property": ["r²SCAN single point with independent-particle optics (4 atoms, 768 k-points, 384-point k-mesh for the optics, 65 bands, k·p interpolation between the k-points): 45 s on 4 vCPUs (Intel Xeon)."]}}